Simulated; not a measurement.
{"property": "migration barrier, by several methods", "host": "ZnO", "host_structure": "wurtzite", "defect": "interstitial Be", "charge": 2, "unpaired_electrons": 0, "definition": "The highest point of the lowest path that was found on which the guest can travel without end in at least one direction, counted from the defect's lowest form (a form is a relaxed local minimum), at a fixed charge and spin. As for diffusion in equilibrium, the path needn't pass through that form, though a guest that starts there has to get out of it first. The guest may take a host atom's site while that atom stays beside it (within 3.3 Å for the lowest form, unless the path has a lower one, and about 4.7 Å on the way, or 0.3 Å more in the larger cell). It leaves out the energy to form the defect, and any trapping at others. That path is r²SCAN's, for travel within the (0 0 1) plane. Only this charge was tried. It needn't be the stable one at a given Fermi level.", "in_every_method": "The structures are r²SCAN's, in fixed supercells on the host's r²SCAN lattice, and the other methods' values are at those. A method shares the doubts of those that it builds on. There is no zero-point, thermal or spin–orbit term, and the two functionals have no added dispersion term. The values are for supercells with no spin polarisation, and a state with opposite moments on two parts of the defect can be lower. A charged cell has a uniform background, and no correction, which would nearly cancel in a barrier.", "check_against_measurements": "The only measured barriers of interstitials in oxides were of H, Li and He in TiO₂, SnO₂ and In₂O₃. The methods agreed far better with each other than with those. The search can miss a lower form or path, which no later method would mend, and a measured barrier can include trapping or be along a harder direction.", "methods": [{"method": "r²SCAN", "program": "dft", "how": "Plane-wave PAW DFT, on the host's r²SCAN lattice, with the supercell fixed and all atoms free. Forms were relaxed from many starts and joined by climbing-image elastic bands, in r²SCAN at 420 eV, in 96 sites with one mean-value k-point. The search then went on from its low forms and hops in 300 sites with one mean-value k-point. In all it took 134 relaxations and 100 bands in r²SCAN. r²SCAN's barrier is from single points on the deciding structures, at 520 eV with 2×2×2 k-points. Those runs were made earlier, and aren't among the times below.", "known_error": "It missed 5 measured barriers in oxides by 0.42 eV on average (at worst 1.16 too low).", "barrier_eV": 0.73}, {"method": "HSE06", "program": "dft", "how": "r²SCAN's value, plus the change from r²SCAN to HSE06 in self-consistent single points, in 96 sites at 520 eV with one mean-value k-point.", "known_error": "It missed 5 measured barriers in oxides by 0.44 eV on average (at worst 1.17 too low).", "barrier_eV": 0.77}, {"method": "RPA+ on r²SCAN's orbitals", "program": "dft", "how": "r²SCAN's value, plus the change from r²SCAN to exact exchange with random-phase correlation and a local short-range correction, evaluated once on r²SCAN's orbitals. That is for the whole cell of 96 sites at 500 eV, without the cores' correlation, at the one k-point (½, ½, 0).", "known_error": "It missed 5 measured barriers in oxides by 0.47 eV on average (at worst 1.16 too low). Another k-point moved its change by up to 0.24 eV in a test with a small gap, and by 0.03 or less in four others.", "barrier_eV": 0.72, "each_run_with_its_scf": ["29.3 minutes on 32 vCPUs, with 27 GiB", "29.7 minutes on 32 vCPUs, with 27 GiB"]}, {"method": "RPA+ on HSE06's orbitals", "program": "dft", "how": "HSE06's value, plus the change from HSE06 to exact exchange with random-phase correlation and a local short-range correction, evaluated once on HSE06's orbitals. That is for the whole cell of 96 sites at 500 eV, without the cores' correlation, at the one k-point (½, ½, 0).", "known_error": "It missed 5 measured barriers in oxides by 0.47 eV on average (at worst 1.16 too low). Other k-points moved its change by up to 0.05 eV in five hops in Si and Ge.", "barrier_eV": 0.73, "each_run_with_its_scf": ["36.4 minutes on 32 vCPUs, with 36 GiB", "36.2 minutes on 32 vCPUs, with 36 GiB"]}, {"method": "CCSD(T) embedded in RPA+", "program": "dft", "how": "The value in RPA+ on HSE06's orbitals, plus the change when coupled cluster with singles, doubles and perturbative triples replaces it for 62 electrons on and around 1 Be, 4 O and 3 Zn, in the same cell and at the same k-point. It keeps about 8 to 11 virtual natural orbitals for each occupied one, with an MP2 correction for more. The rest of the crystal stays in RPA+.", "known_error": "It missed 5 measured barriers in oxides by 0.46 eV on average (at worst 1.13 too low). A larger region or more virtual orbitals moved it by up to 0.03 eV in five simple closed-shell hops.", "barrier_eV": 0.73, "each_run_with_its_scf_and_rpa": ["77.1 minutes on 32 vCPUs, with 40 GiB", "79.3 minutes on 32 vCPUs, with 40 GiB"]}], "warnings_in_those_runs": {"correlation_precision": "With these settings, the correlated method runs partly below double precision."}, "structures": {"about": "r²SCAN's places in the smaller cell, in Å, of the atoms near the change, at the minimum and then at the saddle, where like atoms are paired by nearness. The saddle needn't lie beside the minimum, so the arrows needn't show a single hop, and an atom's periodic image may be nearer to the guest than the place that is shown. A star marks CCSD(T)'s region.", "unit_cell_ang": [[3.235, 0.0, 0.0], [-1.618, 2.802, 0.0], [0.0, 0.0, 5.211]], "supercell_ang": [[0.0, 0.0, 10.422], [0.0, 11.207, 0.0], [-9.705, -5.603, 0.0]], "atoms": ["Be* 0.00 0.00 0.00 → 0.00 0.52 -0.49", "O* -1.36 0.78 0.12 → -1.39 0.91 0.08", "O* 1.36 0.78 0.12 → 1.39 0.91 0.08", "O* 0.00 -1.57 0.12 → 0.00 -1.57 0.03", "O* 0.00 1.87 -2.46 → 0.00 1.64 -2.21", "Zn* 0.00 2.18 0.94 → 0.00 2.21 1.09", "Zn* 1.88 -1.09 0.94 → 1.72 -0.98 0.85", "Zn* -1.88 -1.09 0.94 → -1.72 -0.98 0.85", "Zn -1.64 0.94 -1.96 → -1.83 0.88 -2.06", "Zn 1.64 0.94 -1.96 → 1.83 0.88 -2.06", "Zn 0.00 -1.90 -1.96 → 0.00 -1.92 -1.95", "O 1.62 -0.94 -2.46 → 1.64 -0.98 -2.49", "O -1.62 -0.94 -2.46 → -1.64 -0.98 -2.49"]}, "run_times": ["r²SCAN single point, in the DFT code, 2 runs (97 atoms): 11 s each on 16 vCPUs (AMD EPYC).", "HSE06 single point, in the DFT code, 2 runs (97 atoms): 60 to 70 s each on 16 vCPUs (AMD EPYC).", "RPA+ single point on r²SCAN's orbitals, in the DFT code, 2 runs (97 atoms): 1,762 to 1,783 s each on 32 vCPUs (AMD EPYC).", "RPA+ single point on HSE06's orbitals, in the DFT code, 2 runs (97 atoms): 2,176 to 2,183 s each on 32 vCPUs (AMD EPYC).", "CCSD(T) within RPA+ single point on HSE06's orbitals, in the DFT code, 2 runs (97 atoms): 4,626 to 4,762 s each on 32 vCPUs (AMD EPYC)."]}